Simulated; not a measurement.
{"material": "amorphous Mg₅₄La₄₆", "family": "amorphous metals", "design": {"base": "Mg", "second": "La", "second_percent": 46, "third": null, "third_percent": 0, "fourth": null, "fourth_percent": 0}, "nominal_atomic_percent": {"La": 46.0, "Mg": 54.0}, "method": "One cell of this glass, which learned potentials quenched from the melt and DFT then relaxed. One cell's values scatter about the glass's. So fast a quench leaves more disorder than a real glass has, and the composition may really crystallise or unmix. VASP then calculated the cells in r²SCAN at one k-point, without spin. A cell counts as relaxed if no force is over 0.15 eV/Å. For the moduli, our DFT code relaxed the atoms of this cell further, to a tolerance of 0.01 eV/Å, in r²SCAN at one k-point, at VASP's volume and with spin treated as in VASP. Atoms moved by up to 0.31 Å, so the moduli are of a slightly different structure from the other values'. Our DFT code then relaxed the atoms again under each of six strains, at ±1%. A cell gives no moduli if an atom then moves by over 0.15 Å. One k-point is coarse for a metal, so a finer mesh could move the moduli either way. The moduli are Voigt's averages, an upper bound. Neighbours are counted within the mean of their solid-angle shells, and their means are over the atoms. The mean bond length averages each kind of bond's median. The formation energy is from the elements' crystals and molecules, whose runs had their own cutoff and k-meshes, with no correction.", "check_against_measurements": {"summary": "Against measurements on amorphous metals, this method's mean error, and its root-mean-square error in a change, were: density 3% high and 9% (31 cases); Young's modulus 9% low and 17% (58 cases, and 2 with no value). Over amorphous materials of all sorts, they were 1% high and 2% for 50 bond lengths, and 1% high and 13% for 53 coordination numbers. No formation energy or thermal conductivity was compared. Magnetisations were compared almost only for alloys rich in Fe, Co and Ni. The spins start parallel, so a dilute alloy can keep a moment here and really be no ferromagnet, as Co₄₅Y₅₅ did, with 0.12 T. Moduli for which DFT relaxed the atoms under strain, as here, weren't compared with measurements. In those that were, a learned potential proposed how the atoms shift, which relaxes them less fully, and so gives stiffer values. So this record's method is probably further below measured moduli, on average, than that comparison shows.", "properties": {"density": {"bar": "missed, with an error in a change of 9%, against a bar of 5.5% and 80% for predicting no change", "least_change_taken_as_resolved": "10%"}, "Young's modulus": {"bar": "unchecked", "least_change_taken_as_resolved": "22%"}}}, "atoms_in_the_cell": {"La": 46, "Mg": 54}, "density_g_per_cm3": 4.238, "youngs_modulus_gpa": 29.451, "mean_coordination": 12.4, "mean_bond_length_angstrom": 3.517, "formation_energy_ev_per_atom": -0.022, "bulk_modulus_gpa": 31.772, "shear_modulus_gpa": 10.944, "failures": [], "structure_from_the_learned_potential": {"cubic_cell_side_angstrom": 14.498, "positions_angstrom": {"La": [[4.806, 9.734, 6.581], [11.67, 1.993, 5.628], [6.38, 10.763, 10.365], [12.495, 9.43, 11.391], [10.555, 6.762, 13.755], [2.98, 3.896, 3.806], [7.168, 7.967, 13.574], [3.306, 5.786, 9.279], [0.378, 13.728, 1.595], [2.339, 1.863, 9.346], [1.738, 8.557, 12.01], [14.461, 14.199, 10.768], [0.208, 11.484, 13.542], [1.213, 4.066, 6.512], [0.747, 7.414, 4.097], [4.508, 9.551, 13.169], [12.755, 13.02, 5.009], [12.86, 4.607, 0.372], [3.333, 12.298, 0.887], [8.769, 13.707, 4.847], [4.625, 6.556, 1.693], [12.192, 5.38, 6.581], [9.355, 0.045, 14.094], [11.868, 7.275, 2.837], [0.247, 7.898, 8.33], [4.886, 3.168, 11.382], [7.923, 2.087, 11.65], [5.752, 10.418, 1.894], [11.864, 13.126, 1.725], [8.749, 10.526, 13.085], [8.655, 3.172, 5.968], [2.457, 0.524, 13.22], [0.281, 14.043, 7.367], [5.953, 7.294, 10.341], [11.779, 12.365, 12.329], [11.842, 3.599, 12.056], [14.242, 10.413, 2.868], [6.659, 0.96, 8.161], [1.131, 3.312, 12.385], [3.234, 12.768, 8.062], [9.49, 7.332, 5.047], [6.674, 2.862, 1.91], [6.987, 12.404, 7.693], [3.281, 9.806, 3.887], [10.574, 14.22, 7.987], [1.402, 5.847, 0.715]], "Mg": [[3.969, 6.102, 12.858], [13.15, 0.9, 13.746], [10.997, 0.749, 11.039], [9.836, 11.026, 9.624], [0.978, 10.623, 6.341], [3.796, 3.427, 0.27], [3.367, 9.452, 9.464], [8.221, 5.911, 1.997], [2.191, 9.063, 0.906], [5.717, 0.999, 13.949], [12.649, 9.093, 5.684], [8.777, 11.914, 1.762], [13.857, 6.292, 12.147], [10.108, 10.997, 6.554], [0.519, 1.363, 4.322], [11.125, 8.5, 8.164], [6.303, 4.981, 4.396], [5.125, 12.737, 4.626], [9.564, 1.436, 2.719], [9.207, 8.232, 10.682], [3.167, 1.041, 5.966], [10.524, 4.275, 3.283], [8.452, 13.385, 10.858], [0.96, 2.502, 1.299], [13.131, 2.222, 8.866], [3.632, 6.636, 5.7], [8.732, 5.284, 11.271], [11.454, 10.047, 0.478], [7.984, 9.057, 7.763], [3.582, 0.83, 2.452], [6.303, 7.955, 4.214], [10.751, 10.47, 3.656], [6.818, 4.697, 13.695], [6.38, 6.496, 7.02], [7.716, 10.515, 4.672], [6.534, 13.964, 2.039], [0.679, 11.036, 9.776], [6.235, 12.595, 13.504], [9.615, 3.491, 0.172], [13.73, 8.172, 0.099], [12.538, 1.748, 2.276], [14.404, 4.805, 9.54], [6.902, 4.204, 8.983], [11.642, 6.252, 10.049], [4.761, 3.637, 6.839], [9.134, 6.119, 8.236], [3.01, 12.047, 11.568], [8.829, 8.829, 1.947], [5.222, 14.182, 10.891], [12.678, 11.296, 8.239], [1.984, 12.972, 4.507], [10.148, 3.178, 8.99], [13.925, 4.263, 3.574], [5.936, 1.346, 4.741]]}}, "structure_relaxed_by_dft": {"cubic_cell_side_angstrom": 14.451, "positions_angstrom": {"La": [[4.842, 9.828, 6.558], [11.753, 1.956, 5.527], [6.375, 10.771, 10.251], [12.506, 9.154, 11.116], [10.413, 6.76, 13.753], [2.984, 3.946, 3.766], [7.113, 7.69, 13.641], [3.257, 5.68, 9.239], [0.528, 13.692, 1.533], [2.239, 2.041, 9.17], [1.649, 8.394, 11.901], [0.018, 14.168, 10.745], [0.19, 11.505, 13.435], [1.109, 4.111, 6.504], [0.778, 7.286, 4.111], [4.538, 9.572, 13.102], [12.766, 12.875, 5.004], [12.74, 4.772, 0.446], [3.48, 12.299, 0.906], [8.896, 13.631, 4.772], [4.517, 6.531, 1.647], [12.189, 5.367, 6.63], [9.449, 14.394, 14.051], [11.903, 7.336, 2.838], [0.372, 7.866, 8.155], [4.83, 3.182, 11.336], [7.993, 2.045, 11.632], [5.804, 10.307, 1.782], [11.951, 13.07, 1.828], [8.66, 10.44, 12.942], [8.409, 3.2, 5.869], [2.603, 0.545, 13.071], [0.121, 14.184, 7.39], [5.859, 7.342, 10.281], [11.803, 12.21, 12.071], [11.677, 3.554, 12.152], [14.214, 10.422, 2.939], [6.87, 1.102, 8.331], [1.044, 3.327, 12.457], [3.384, 12.875, 8.129], [9.404, 7.253, 5.027], [6.536, 2.793, 2.324], [7.068, 12.604, 7.485], [3.159, 9.58, 3.888], [10.64, 14.094, 7.964], [1.431, 5.976, 0.625]], "Mg": [[3.984, 6.04, 12.8], [13.124, 0.76, 13.66], [11.059, 0.726, 10.963], [9.827, 10.9, 9.53], [1.002, 10.729, 6.413], [3.764, 3.404, 0.324], [3.316, 9.466, 9.4], [8.15, 5.83, 2.065], [2.067, 9.169, 0.83], [5.815, 1.119, 14.007], [12.651, 9.104, 5.695], [8.813, 11.807, 1.702], [13.673, 6.216, 12.139], [10.095, 10.9, 6.51], [0.498, 1.332, 4.238], [11.068, 8.385, 8.071], [6.135, 5.187, 4.469], [5.132, 12.516, 4.371], [9.544, 1.437, 2.677], [9.147, 8.13, 10.6], [3.018, 1.106, 5.894], [10.53, 4.273, 3.254], [8.526, 13.319, 10.793], [0.926, 2.554, 1.295], [13.015, 2.357, 8.954], [3.594, 6.657, 5.844], [8.573, 5.258, 11.277], [11.377, 10.082, 0.483], [7.976, 9.063, 7.716], [3.536, 0.773, 2.574], [6.24, 8.007, 4.157], [10.713, 10.428, 3.644], [6.713, 4.453, 13.855], [6.354, 6.585, 7.027], [7.709, 10.494, 4.613], [6.644, 13.855, 2.017], [0.721, 11.039, 9.704], [6.322, 12.669, 13.454], [9.47, 3.467, 0.288], [13.617, 8.267, 0.032], [12.452, 1.824, 2.053], [14.294, 4.884, 9.607], [6.809, 4.307, 8.955], [11.486, 6.084, 9.987], [4.775, 3.564, 6.808], [9.047, 6.092, 8.224], [3.005, 11.995, 11.511], [8.825, 8.766, 1.945], [5.286, 14.129, 10.955], [12.691, 11.208, 8.197], [2.069, 12.902, 4.518], [10.044, 3.188, 8.944], [13.81, 4.228, 3.539], [5.852, 0.933, 5.037]]}}, "run_times": ["tight r²SCAN relaxation in our DFT code, 6 runs (100 atoms): 49 to 262 s each on 16 vCPUs (AMD EPYC, Intel Xeon).", "r²SCAN relaxations in our DFT code at a strain of each sign, 22 runs (100 atoms): 77 to 491 s each on 16 vCPUs (AMD EPYC, Intel Xeon)."]}